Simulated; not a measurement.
{"formula": "Be2(BO3)F", "space_group": "R-3c", "property": "lattice thermal conductivity", "of": {"temperature_K": 300}, "method": {"name": "the phonons' Boltzmann equation with three-phonon, four-phonon and isotope scattering, and wave-like tunnelling between branches, on forces from r²SCAN", "program": "The DFT code, and phono3py 4.13, with our own scripts for the force constants, the four-phonon rates and the isotopes' scattering", "known_error": "In our test of r²SCAN near 300 K on 44 crystals that are bonded in three dimensions, it lay typically 13% above single crystals' measured values and 50% above polycrystals', and one in ten was off by a factor of 2. Our first tests had four-phonon rates from the quartic constants alone. With this record's method, on r²SCAN's or r²SCAN+rVV10's forces from the DFT code, 68 crystals' conductivities near 300 K lay a median of 12% above their measured values, and missed them by a factor of 1.3 on average. Most of those have no molecular ion."}, "notes": ["The crystal is taken as perfectly ordered, and any mixing of its elements on one kind of site, as in a solid solution, would usually lower the conductivity, and greatly if their masses differ widely.", "The conductivity is a mean over directions, for the perfect lattice as it is at 0 K, whether or not that survives to this temperature.", "The force constants were fitted to the forces in 86 randomly displaced supercells, with Born charges found by perturbation theory with r²SCAN.", "The strongest bonds set the cubic forces' share, which says little of a loosely held atom.", "The carriers' medians are weighted by the heat that each mode carries, and that of the free path needn't be the product of the other two. These medians follow whichever modes still carry the heat, so more scattering can raise them.", "Branches are counted from the lowest at each wavevector.", "The phonons' mesh has 729 wavevectors, and a listed mode's share of the heat is that of all its equivalent wavevectors together. The modes nearest Γ also stand for the longer waves that the mesh misses, so their shares, and those of the lowest frequencies, depend on the mesh.", "Tunnelling between branches is in the conductivity, and is left out of the shares of the heat and of the medians.", "The grains' walls are taken to scatter every phonon. The values by axis within one grain have the bulk crystal's tunnelling.", "Wavevectors q are in the reciprocal axes of the conventional cell.", "The remaining notes are on the crystal's structure and ground state.", "The gap in r²SCAN is typically 20 to 30% too narrow, by our tests."], "caution": "Some of these results are doubtful; see the notes after them.", "structure": {"cell": {"a": 4.438, "c": 24.951}, "sites": [["Be", "12c", 0, 0, 0.0629], ["B", "6a", 0, 0, 0.25], ["O", "18e", 0.3087, 0, 0.25], ["F", "6b", 0, 0, 0]], "relaxed_in": "r²SCAN", "starting_structure": "a measured one from the Crystallography Open Database"}, "values": {"conductivity_W_per_m_K": 13, "conductivity_by_axis_W_per_m_K": {"a": 14, "b": 14, "c": 12}, "isotopically_pure_conductivity_W_per_m_K": 13, "conductivity_in_100_nm_grains_W_per_m_K": 12, "conductivity_by_axis_within_one_100_nm_grain_W_per_m_K": {"a": 12, "b": 12, "c": 11}, "frequency_below_which_heat_is_carried_in_100_nm_grains_cm-1": {"50%": 205, "90%": 557}, "percent_of_heat_by_the_lowest_three_branches_in_100_nm_grains": 28, "lattice_thermal_diffusivity_mm2_per_s": 6.1, "isochoric_heat_capacity_MJ_per_m3_K": 2.18, "heat_carriers": {"median_free_path_nm": 8.4, "median_speed_km_per_s": 4.8, "median_lifetime_ps": 1.8, "percent_of_heat_capacity_that_carries_half_the_heat": 11}, "frequency_below_which_heat_is_carried_cm-1": {"50%": 192, "90%": 549}, "percent_of_heat_by_frequency_cm-1": {"0 to 100": 22, "100 to 200": 30, "200 to 300": 18, "300 to 400": 10, "400 to 500": 6, "500 to 600": 10, "over 600": 5}, "percent_of_heat_by_branch": {"1": 12, "2": 12, "3": 8, "4": 7, "5": 7, "6": 6, "7 to 42": 48}, "modes_that_carry_the_most_heat": [{"branch": 1, "at": "q = (1/9, 0, 0)", "equivalent_wavevectors": 6, "frequency_cm-1": 31, "speed_km_per_s": 3.5, "lifetime_ps": 35, "percent_of_heat": 1.8}, {"branch": 2, "at": "q = (1/9, 0, 2/3)", "equivalent_wavevectors": 6, "frequency_cm-1": 74, "speed_km_per_s": 6.8, "lifetime_ps": 13, "percent_of_heat": 1.6}, {"branch": 2, "at": "q = (1/9, 0, 1/3)", "equivalent_wavevectors": 6, "frequency_cm-1": 69, "speed_km_per_s": 6.2, "lifetime_ps": 6.7, "percent_of_heat": 0.9}, {"branch": 1, "at": "q = (0, 0, 1/3)", "equivalent_wavevectors": 2, "frequency_cm-1": 13, "speed_km_per_s": 2.9, "lifetime_ps": 200, "percent_of_heat": 0.9}, {"branch": 2, "at": "q = (0, 0, 1/3)", "equivalent_wavevectors": 2, "frequency_cm-1": 13, "speed_km_per_s": 2.9, "lifetime_ps": 200, "percent_of_heat": 0.9}, {"branch": 7, "at": "q = (1/9, 0, 0)", "equivalent_wavevectors": 6, "frequency_cm-1": 148, "speed_km_per_s": 10, "lifetime_ps": 4.0, "percent_of_heat": 0.8}, {"branch": 8, "at": "q = (1/9, 1/9, 1/3)", "equivalent_wavevectors": 12, "frequency_cm-1": 224, "speed_km_per_s": 10, "lifetime_ps": 2.1, "percent_of_heat": 0.8}, {"branch": 7, "at": "q = (0, 1/9, 1/3)", "equivalent_wavevectors": 6, "frequency_cm-1": 147, "speed_km_per_s": 10, "lifetime_ps": 3.4, "percent_of_heat": 0.7}], "heat_capacity_weighted_anharmonic_linewidth_percent_of_frequency": 1.5, "cubic_forces_at_classical_thermal_displacements_percent_of_harmonic": 13, "four_phonon_percent_of_heat_carrying_phonons_scattering": 15, "tunnelling_percent_of_conductivity": 4}, "ground_state": {"method": "r²SCAN", "program": "dft", "energy_above_hull_meV_per_atom": 0, "magnetic_order": "none"}, "notes_on_the_results": {"notes": ["The isotopes' scattering is by Tamura's formula, with each atom's density of modes from our own sum over 23,809 wavevectors, in place of phono3py's widths.", "The four-phonon rates are our own sum of the golden rule. Beside the quartic constants, their amplitude has the cubic ones in second order, which cancel much of the quartic term where stiff bonds swing.", "Resonances, which the three-phonon rates already count, are subtracted from the four-phonon ones, and a rate that then falls below zero is set to zero.", "The conductivity along c may not be converged, since the mesh of phonons has no more wavevectors along c than the coarser one that checks it.", "The conductivity would be 24% higher without four-phonon scattering, and 3% lower in the relaxation-time approximation.", "Our own correction for the longest sound waves, which phono3py's mesh samples poorly, gives 2% of the conductivity.", "Tunnelling isn't calculated again for the mean values without four-phonon scattering, with one isotope of each element and in grains, but is held at 0.52 W/(m K).", "By the fitted force constants, the lowest optical mode at Γ is 81 cm⁻¹, moving the atoms mostly perpendicular to c, with 69% of its kinetic energy on O, 17% on Be and 14% on B; and the lowest mode of the waves that double the cell, at q = (0, 1/2, 1), is 25 cm⁻¹, with 56% of its kinetic energy on F and 33% on O. Under 40 cm⁻¹ the fit can be off by tens of cm⁻¹, and can hide a weak instability.", "In its harmonic spectrum, by frozen waves, a mode at Γ or on the zone's boundary is too soft, beside the calculation's noise, to be sure of its frequency or that it's real."]}, "run_times": {"this_property": ["Drawing of randomly displaced supercells: 2 s on 4 vCPUs (AMD EPYC).", "r²SCAN single point, 36 runs: from 5 s to 13 s (both of those: 70 atoms, 6 k-points) on 16 vCPUs, summing to 5.6 min.", "r²SCAN single point, 54 runs: from 8 s (42 atoms, 6 k-points) to 19 s (70 atoms, 4 k-points) on 4 vCPUs (AMD EPYC), summing to 12 min.", "r²SCAN DFPT permittivity and Born charges with their ground state (14 atoms, 64 k-points, further k-points of its own for the field's response): 8 s on 16 vCPUs (AMD EPYC).", "phono3py and our own script, phonon Boltzmann transport with three-phonon scattering and randomly sampled four-phonon processes, after a fit of force constants to given forces (14 atoms, 729 three-phonon q-points): 19 min on 16 vCPUs (AMD EPYC).", "Together these used 7.4 vCPU-hours."]}}